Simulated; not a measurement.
{"formula": "La3Cu2AmO8", "space_group": "P4mm", "property": "orbital make-up of the electronic states", "method": {"name": "r²SCAN+U (U = 3 eV on Cu), with Löwdin's projections of the states", "program": "our DFT code", "known_error": "In our tests on eleven compounds of Cr to Ni, VASP's U, which acts on other orbitals than our DFT code's, gave the d states 1 to 9 points more of the valence edge, in one made the lowest empty state another band's, and moved the d states' centre up by up to 0.4 eV and the anion's p down by up to 0.6 in the five where those were compared, while another choice of orbitals often changes a share by 10 to 60% of itself."}, "notes": ["Our DFT code projects the states on free atoms' orbitals, made orthogonal by Löwdin's method, and our own script averages over energy, so counts and shares are approximate.", "A shell's centre is the mean energy of the middle 80% of its filled states, over all its element's atoms, and its marks are the means around their 10% and 90% points. Its count includes its share of the bonds, so a formally empty shell has one too.", "What a shell has below the lowest energy that is counted, as in the 2s bands of N, O and F, is left out, so its count can be short.", "Energies are from the Fermi level, and states are counted down to −12 eV. A shell may have gaps between its marks, so its centre is a mean and needn't be a level. Weight in a distant band can pull a mark far out, and the centre too.", "The U lowers the filled states of the shell that it acts on and raises the empty ones, so these figures depend on its size.", "In reality the 5f states of Am are much changed by spin–orbit coupling and by correlation, which are left out, so their figures are only a rough guide.", "Densities of states are of both spins, and are converged to about 5%, except beside narrow peaks and in dips. Those at the Fermi level are averaged over about 0.1 eV, so beside a steep edge they take in its tail.", "The rest of the states lies in shells that aren't named, such as most elements' outer s, or in no orbital, as between the atoms. Most metals' empty p shells aren't projected on, so their neighbours' counts and shares take in part of that weight.", "The d shells of La and Am are wide enough to take in part of the neighbours' states, so their weight in the filled states and at the Fermi level can be too high.", "The f shell of La is empty in the free atom, so its count is mixed in from other states, and its weight in the filled states and at the Fermi level depends much on the projection.", "The remaining notes are on the crystal's structure and ground state.", "Rough estimates, from structures that learned potentials relaxed, put some other structures of this formula higher, and DFT didn't calculate them.", "Nearly all the compounds of Am from which the hull is built are copies of like elements' compounds, so a missing competing phase is likelier than usual.", "A partly filled 5f shell has several states in r²SCAN, and a calculation can end in one that is up to 0.1 eV per atom above the lowest, with another gap and another ranking of the magnetic orders. In our tests against measurement, r²SCAN bound trivalent americium too weakly, by about 0.8 eV for each Am atom, and tetravalent by 0.4. So it can make americium divalent where it really isn't.", "The ground state's moments on americium are the spins alone, without the orbital moments that spin–orbit coupling brings. In trivalent americium, the usual kind, the orbital moment cancels the spin, so americium may really have no moment.", "r²SCAN puts the filled 5f levels of americium too high and the empty ones too low, which can close a gap.", "r²SCAN+U can choose the wrong magnetic order, or give one to a crystal that really has none."], "caution": "The crystal's structure or ground state is in some doubt; see the notes after the results.", "values": {"filled_shells": {"La 5d": {"electrons_per_atom": 1.2, "centre_eV": -3.44, "lower_mark_eV": -5.1, "upper_mark_eV": -2.2}, "La 4f": {"electrons_per_atom": 0.2, "centre_eV": -2.44, "lower_mark_eV": -3.9, "upper_mark_eV": -1.6}, "Cu 3d": {"electrons_per_atom": 9.4, "centre_eV": -4.33, "lower_mark_eV": -5.8, "upper_mark_eV": -2.3}, "Am 6d": {"electrons_per_atom": 1.2, "centre_eV": -3.86, "lower_mark_eV": -5.5, "upper_mark_eV": -2.4}, "Am 5f": {"electrons_per_atom": 6.1, "centre_eV": -0.92, "lower_mark_eV": -2.8, "upper_mark_eV": -0.2}, "O 2p": {"electrons_per_atom": 4.8, "centre_eV": -3.1, "lower_mark_eV": -5.4, "upper_mark_eV": -1.8}}, "states_at_the_fermi_level_per_eV_per_atom": 0.32, "mean_states_per_eV_per_atom_in_ranges_from_the_fermi_level": {"−1.5 to 0 eV": 0.32, "−0.3 to 0 eV": 0.41, "0 to 0.3 eV": 0.14, "0 to 1.5 eV": 0.14}, "shares_at_the_fermi_level_percent": {"Am 5f": 67, "O 2p": 16, "Cu 3d": 12, "La 5d": 1, "the rest": 4}, "states_at_the_fermi_level_per_eV_per_atom_of_its_element": {"La 5d": 0.008, "La 4f": 0.007, "Cu 3d": 0.28, "Am 6d": 0.016, "Am 5f": 2.97, "O 2p": 0.087}}, "structure": {"cell": {"a": 3.983, "c": 12.368}, "sites": [["La", "1a", 0, 0, 0], ["La", "1a", 0, 0, 0.2962], ["La", "1b", 0.5, 0.5, 0.5039], ["Cu", "1a", 0, 0, 0.6597], ["Cu", "1b", 0.5, 0.5, 0.1467], ["Am", "1b", 0.5, 0.5, 0.7941], ["O", "2c", 0.5, 0, 0.1458], ["O", "2c", 0.5, 0, 0.4014], ["O", "2c", 0.5, 0, 0.6595], ["O", "2c", 0.5, 0, 0.892]], "relaxed_in": "r²SCAN+U (U = 3 eV on Cu)", "starting_structure": "a guess, made by putting other elements into another crystal's structure, with its cell estimated from like compounds, by learned potentials and a fit to DFT's volumes"}, "ground_state": {"method": "r²SCAN+U", "program": "our DFT code", "energy_above_hull_meV_per_atom": 27, "magnetic_order": "antiferromagnetic"}, "notes_on_the_results": {"notes": ["Within 1.5 eV of the Fermi level the density of states, per eV and atom and averaged over about 0.1 eV, is highest (0.57) at −0.35 eV. It stays above half of that from −0.42 to +0.03 eV. Within 1.5 eV of the Fermi level it is lowest (0.024) at the upper end of that range.", "The remaining notes are on the crystal's structure and ground state.", "The electrons with a U may settle in several states, and this is the lowest that a search found in this cell.", "The crystal comes out as a metal with its U, which suits insulators: a U favours moments, and an order of charges or orbitals that would open a gap can be missed."]}, "run_times": {"this_property": ["Our DFT code, r²SCAN+U single point with density of states (28 atoms, 147 k-points, 864-point k-mesh for the density of states, spin-polarised): 6.2 min on 16 vCPUs (AMD EPYC)."]}}